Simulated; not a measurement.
{"formula": "SrBe2N2", "space_group": "I4/mcm", "property": "point defect", "of": {"defect": "Ga on Be's site"}, "method": {"name": "HSE06 supercell at one k-point, with the atoms held where r²SCAN left them after a search in PBEsol, and corrected for its size", "program": "VASP 6.6.1, with our DFT code for the band gap and the permittivities, and pydefect 0.10.1 for the correction"}, "notes": ["Charges from +1 to −1 were calculated, in a supercell of 80 atoms whose images lie 10.9 Å apart. There, at one mean-value k-point, away from Γ, VASP relaxed twelve defect structures with PBEsol, and then, with r²SCAN, the best at each charge that the defect held. A relaxation stops, often at its first step in the second functional, once it is predicted to gain under 4 meV more in the first or 8 meV in the second, and that gain is counted. One that runs out of steps may have up to 50 meV left. The size correction (after Kumagai and Oba) uses a static permittivity of 10.3 to 15.2 by axis.", "Only the nearest neighbours are listed, so longer bonds may be left out.", "The remaining notes are on the crystal's structure and ground state.", "The gap in r²SCAN is typically 20 to 30% too narrow, by our tests."], "caution": "Some of these results are doubtful; see the notes after them.", "values": {"host_band_gap_eV": 3.06, "stable_charges": null, "transition_levels": [{"charges": "+1/-1", "above_valence_band_eV": null, "below_conduction_band_eV": null}]}, "structure": {"cell": {"a": 5.598, "c": 7.564}, "sites": [["Sr", "4a", 0, 0, 0.25], ["Be", "8h", 0.127, 0.627, 0], ["N", "8h", 0.3321, 0.8321, 0]], "relaxed_in": "r²SCAN", "starting_structure": "a measured one from the Crystallography Open Database"}, "ground_state": {"method": "r²SCAN", "program": "our DFT code", "energy_above_hull_meV_per_atom": 0, "magnetic_order": "none"}, "notes_on_the_results": {"notes": ["VASP then ran HSE06 on four of the defect's structures and on the perfect cell, with the atoms held. Those are the states that were stable in r²SCAN or might become so, and the hybrid hasn't tested any other charge. The valence-band top is the perfect cell's highest level, moved by r²SCAN's step from its k-point to the true top, and the gap of 3.1 eV is HSE06's by our DFT code.", "As the Fermi level rises through the gap, the defect's charge seems to go from +1 to −1. (+1/−1) isn't settled: at a charge of 0, the study in r²SCAN, with self-interaction taken out, traps its electron, and the hybrid binds it less than that study does, and by under 0.6 eV if at all, on a structure from that study. Whatever that state's energy, the charges +1 and −1 cross 2.63 eV above the valence-band top and 0.44 eV below the conduction-band bottom, so the donor level is at least that deep. The charge of −1 may not be stable at all, since the state at a charge of 0 may lie lower.", "Counting from the valence-band top, the study from r²SCAN's energies, in the same gap, has (+1/0) at 2.22 eV; (0/−1) unsettled at 3.01 eV. That study's energy at a charge of 0 isn't plain r²SCAN's, whose self-interaction tends to spread a carrier. The trapped electron's energy is taken from its orbital, as calculated in the same structure without that carrier. Not all of that study's levels are settled.", "At a charge of +1, it has 3 N at 1.76 to 1.83 Å, where Be had 3 N at 1.62 to 1.67 Å. At a charge of −1, it has 3 N at 1.97 Å and 1 Be at 2.17 Å, where Be had 3 N at 1.62 to 1.67 Å and 1 Be at 2.01 Å, and lies 0.6 Å off the site.", "With self-interaction taken out, the study in r²SCAN traps an electron 0.85 eV from the conduction-band bottom, at a charge of 0. Methods can differ by half an eV or more on such a carrier, even on one structure.", "These further numbers aren't settled. A state at a charge of 0 isn't counted, since a carrier is bound less than in r²SCAN with its self-interaction taken out. If it is counted, then by HSE06's own states, at +1, 0 and −1, the metastable (+1/0) lies 0.43 eV below the conduction-band bottom.", "HSE06 often makes so wide a gap too narrow, by a few tenths of an eV or, in the widest, by over 2 eV, so levels may lie further from one edge or both than is given, and one just inside the true gap may be missed."], "on_the_method": {"known_error": "Twenty donors' levels were 0.13 eV from measured ones on average, but the eight deeper than 0.1 eV were 0.3 off and the worst 1.2."}}, "run_times": {"this_property": ["Our DFT code, r²SCAN single point (10 atoms, 75 k-points): 5 s on 4 vCPUs (Intel Xeon 6975P-C).", "Our DFT code, HSE06 single point with band energies (10 atoms, 75 k-points, bands at 6 k-points): 44 s on 16 vCPUs (AMD EPYC).", "Our DFT code, r²SCAN single point with band energies (10 atoms, 6×6×6 k-mesh, bands at 4 k-points): 7 s on 4 vCPUs (Intel Xeon 6975P-C).", "Our DFT code, r²SCAN DFPT Γ-point phonons, permittivity and Born charges with their ground state (10 atoms, 5×5×5 k-mesh, further k-points of its own for the field's response): 14 s on 16 vCPUs (AMD EPYC).", "pydefect, finite-size charge corrections, 18 runs: 2 to 4 s each on 4 vCPUs, summing to 51 s.", "Its runs, timed or not, include those on the perfect crystal, and the semilocal search for the defect's structures."]}}